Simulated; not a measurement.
{"formula": "CsKAgBr3", "space_group": "P2_1/m", "property": "Bader charges", "method": {"name": "r²SCAN+rVV10, with Bader's analysis of the density", "program": "our DFT code", "known_error": "In our tests on over 100 crystals, our DFT code's and VASP's mean charges of an element differed by 0.01 e in the median, and by about 0.3 e at most, in perchlorates, where our DFT code's match a calculation with all the electrons."}, "notes": ["Sites are numbered by element in the order of the structure's list, and are given only where an element's atoms differ by 0.05 e or more.", "A Bader charge is not an oxidation state: in a salt it's usually smaller, and in an alloy it also counts how the atoms share the space.", "Our own script averages the atoms' charges, and gives any maximum of the density on a bond between two like atoms of a non-metal or metalloid to those atoms.", "The remaining notes are on the crystal's structure and ground state.", "r²SCAN+rVV10 puts Cu's and Ag's filled d levels too high, so such a compound's gap is typically 1 to 2 eV too narrow, and can close."], "structure": {"cell": {"a": 9.838, "b": 4.574, "c": 10.168, "beta": 105.54}, "sites": [["Cs", "2e", 0.2034, 0.25, 0.2364], ["K", "2e", 0.6647, 0.25, 0.1398], ["Ag", "2e", 0.0817, 0.25, 0.5935], ["Br", "2e", 0.0967, 0.25, 0.8588], ["Br", "2e", 0.5439, 0.25, 0.8144], ["Br", "2e", 0.7945, 0.25, 0.4732]], "relaxed_in": "r²SCAN+rVV10", "starting_structure": "a calculated one from the Alexandria database"}, "values": {"mean_charges_e": {"Cs": 0.84, "K": 0.83, "Ag": 0.43, "Br": -0.7}, "charges_of_unlike_sites_e": {"Br1": -0.71, "Br2": -0.83, "Br3": -0.56}, "mean_basin_volumes_Å3": {"Cs": 38.7, "K": 21.2, "Ag": 22.7, "Br": 42.1}}, "ground_state": {"method": "r²SCAN+rVV10", "program": "our DFT code", "energy_above_hull_meV_per_atom": 39, "magnetic_order": "none"}, "notes_on_the_results": {"notes": ["The basins leave out 5% of the cell, where the density is under 0.001 electrons per bohr³."]}, "run_times": {"this_property": ["Our DFT code, r²SCAN+rVV10 single point with Bader charges (12 atoms, 80 k-points): 22 s on 16 vCPUs (Intel Xeon)."]}}